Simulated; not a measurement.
{"formula": "HgTe", "space_group": "F-43m", "property": "the elastic constants, and the bulk, shear and Young's moduli, in a hybrid", "method": {"name": "small strains in a hybrid, starting from the crystal as relaxed in r²SCAN0", "program": "dft", "run_in": "r²SCAN0", "as_run": ["The DFT code strained the relaxed crystal in r²SCAN0. Its stresses are corrected for a coarse k-mesh by runs of r²SCAN. r²SCAN has next to no gap there, so that correction is rough. With unscreened exchange a metal's shear constants may be further off."], "in_general": "The crystal is strained slightly along each independent direction, in the hybrid that relaxed it and its own magnetic order. Each cell's atoms are relaxed on a coarse k-mesh, and r²SCAN's change of stress on a fine one corrects for that, except in a magnetic or correlated insulator, or where a strain nearly closes r²SCAN's gap. The moduli are Hill's means at 0 K. The DFT code relaxes the crystal and each strained cell's atoms, and gives the stresses. Our own scripts combine them and fit the constants."}, "caution": "Some of these results are doubtful; see the notes after them.", "structure": {"cell": {"a": 6.519}, "sites": [["Hg", "4a", 0, 0, 0], ["Te", "4c", 0.25, 0.25, 0.25]], "relaxed_in": "r²SCAN0", "starting_structure": "a measured one from the Crystallography Open Database"}, "values": {"bulk_modulus_in_GPa": 45, "shear_modulus_in_GPa": 16, "Young's_modulus_in_GPa": 43}, "notes_on_the_results": {"notes": ["The DFT code strained the relaxed crystal in r²SCAN0. Its stresses are corrected for a coarse k-mesh by runs of r²SCAN. r²SCAN has next to no gap there, so that correction is rough. With unscreened exchange a metal's shear constants may be further off.", "Elastic constants in GPa (atoms relaxed under strains of about 2%): C₁₁ = 57.2, C₁₂ = 38.5, C₄₄ = 23.4.", "A polycrystal, by Hill's mean: bulk modulus 44.7 GPa, shear modulus 16.2 GPa, Young's modulus 43.5 GPa, Poisson's ratio 0.34.", "With 1,000 k-points on the coarse mesh in place of 729, the bulk and shear moduli are 44.8 and 16.3 GPa, and single strains' stiffnesses move by up to 1%.", "Held at the hybrid's lattice and not its own, and with its atoms relaxed, r²SCAN gives a bulk modulus of 45.3 GPa and a shear modulus of 13.4 GPa."], "on_the_method": {"caveats": ["With 1,000 k-points on the coarse mesh in place of 729, the bulk and shear moduli are 44.8 and 16.3 GPa, and single strains' stiffnesses move by up to 1%."]}}, "run_times": {"this_calculation": ["r²SCAN relaxation in a fixed cell for the elastic constants (2 atoms, 18×18×18 k-mesh, 1 step): 17 s on 4 vCPUs (AMD EPYC).", "r²SCAN relaxation in a fixed cell for the elastic constants, 2 runs (2 atoms, 18×18×18 k-mesh): 25 s (3 steps) and 49 s (2 steps) on 16 vCPUs.", "r²SCAN0 relaxation in a fixed cell for the elastic constants, 2 runs (2 atoms, 9×9×9 k-mesh): 3.1 min (3 steps) and 3.8 min (4 steps) on 16 vCPUs.", "r²SCAN single point for the elastic constants, 6 runs (2 atoms): from 4 s (9×9×9 k-mesh) to 24 s (18×18×18 k-mesh) on 4 vCPUs, summing to 67 s.", "r²SCAN0 single point for the elastic constants, 2 runs (2 atoms, 10×10×10 k-mesh): 59 s to 2.4 min each on 16 vCPUs.", "Together these used 3.2 vCPU-hours."]}}